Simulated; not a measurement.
{"formula": "Ge3N4", "space_group": "P6_3/m", "property": "relaxed structure and ground state", "method": {"name": "optB88-vdW", "program": "VASP 6.6.1", "in_general": "The crystal is relaxed with density functional theory in VASP, a plane-wave PAW code, using optB88-vdW, a nonlocal van der Waals functional, with spin. DFT starts from a learned potential's guess (PET-MAD or PET-OMat) where that lies near the starting structure, and from the starting structure too where the guess goes far. A few collinear magnetic orders are tried wherever a moment survives, and the relaxation keeps the starting symmetry unless such an order lowers it. All this is at 0 K, for perfectly ordered crystals, without zero-point energy, spin–orbit coupling or a Hubbard U. VASP gives the energies, forces and stresses, and our own optimiser moves the atoms and the cell, with the stress corrected for the finite cutoff."}, "structure": {"cell": {"a": 8.113, "c": 3.109}, "sites": [["Ge", "6h", 0.1702, 0.4062, 0.25], ["N", "2c", "1/3", "2/3", 0.25], ["N", "6h", 0.3306, 0.3039, 0.25]], "relaxed_in": "optB88-vdW", "starting_structure": "a calculated one from the Materials Project", "before_relaxation": {"space_group": "P6_3/m", "cell": {"a": 8.051, "c": 3.084}, "sites": [["Ge", "6h", 0.1709, 0.4063, 0.25], ["N", "2c", "1/3", "2/3", 0.25], ["N", "6h", 0.3304, 0.3031, 0.25]]}}, "values": {"volume_Å3_per_atom": 12.66, "density_g_per_cm3": 5.13, "formation_energy_eV_per_atom": -0.112, "band_gap_eV": 1.85, "least_direct_gap_eV": 1.85, "magnetic_order": "none"}, "notes_on_the_results": {"notes": ["Relaxed Ge₃N₄: space group P6_3/m, 14 atoms in the primitive cell, 12.66 Å³ per atom, 5.13 g/cm³", "Neighbours: Ge has 4 N (3 at 1.85 and 1 at 1.86 Å) [GeN₄ tetrahedron, angles 104 to 114°]. N1 has 3 Ge at 1.85 Å. N2 has 3 Ge (2 at 1.85 and 1 at 1.86 Å). The shortest Ge–Ge distance is 3.11 Å.", "Formation energy: −0.112 eV per atom, from Ge (space group Fd-3m) and N₂ molecules.", "Magnetism: no moments survive from a start with parallel spins.", "Band gap (optB88-vdW): 1.85 eV, direct, at Γ."]}, "run_times": {"this_calculation": ["VASP, optB88-vdW single point, 2 runs (14 atoms): 52 s (54 k-points, spin-polarised, light settings) and 2.6 min (160 k-points) on 16 vCPUs (AMD EPYC).", "The learned potential PET-OMat, finite-difference Hessian to precondition DFT's relaxation (14 atoms): 10 s on 4 vCPUs (AMD EPYC).", "VASP, optB88-vdW relaxation (14 atoms, 54 k-points, 3 steps): 1.9 min on 16 vCPUs (AMD EPYC).", "VASP, optB88-vdW single point with band energies (14 atoms, 72 k-points, bands at 70 k-points): 3.9 min on 16 vCPUs (AMD EPYC).", "Together these used 2.5 vCPU-hours."]}}